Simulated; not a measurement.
{"series": "Ni(acac)2* + H* → Ni(acac)* + Hacac* (Hacac is acetylacetone (enol), C5H8O2) (acac is acetylacetonate, C5H7O2), on the clean faces of conductors", "what_changes": "the face", "about": "These values are gathered from the members' own records, and the series may have further members that aren't given here. A pair of members is compared in the methods that have both. The methods disagree on it if two put it in opposite orders, each by more than any stated margin, and it's otherwise too close to tell if one is within that margin. Signs are counted likewise. A percentage is null where the mean size is within the margin. Agreement between methods doesn't show that they're right.", "quantities": [{"quantity": "the reaction's energy, in eV", "methods_and_checks": ["Plane-wave PAW DFT. rev-vdW-DF2 made the structures and vibrations, from starts that learned potentials proposed, and r²SCAN+rVV10, optB88-vdW and RPBE are single points on those structures. optB88-vdW is close kin to rev-vdW-DF2, so their agreement shows little, and RPBE has no dispersion, so it binds large fragments too weakly. A star marks what is adsorbed. Each fragment is alone in its cell on a clean face, where a film that grows is crowded and rough. Energies are electronic, with no zero-point energy unless they say so. Against 9 binding energies of H, O and small molecules on Ru, Rh and Ir, derived from measurements, the mean absolute error was 0.33 eV (29% of the mean size) in rev-vdW-DF2, 0.49 (43%) in r²SCAN+rVV10, 0.33 (29%) in optB88-vdW and 0.29 (25%) in RPBE. In rev-vdW-DF2, all of them were too strong. RPBE's error is mostly that of NH₃ and two alkanes, which it binds too weakly or not at all. In rev-vdW-DF2, 7 differences between them of over 0.2 eV (0.61 on average) were 25% off, and 100% had the right sign. So rev-vdW-DF2 missed our pass mark (0.2 eV and 25%, with differences under 50% off and 85% right in sign). Trends between faces are barely tested. No measured case had a halogen, a precursor or a large ligand, or was on Mo or a compound. In all 26 whole reactions that were checked against tabulated enthalpies (of metal halides, carbonyls and RuO₄), all four methods put the way from the gaseous precursor to the film too far uphill, by a mean 1.6 to 1.9 eV a molecule (47% to 57% of the mean size). Their spread doesn't show this error, and how it's shared among the steps is unknown."], "members": [{"member": "Ni(111)", "note": "Ni(acac)2* changes the cell's moment by -2.3 μB in rev-vdW-DF2, but by +0.5 in r²SCAN+rVV10, so their magnetic states may differ.", "rev-vdW-DF2": 0.78, "optB88-vdW": 0.71, "RPBE": -0.58}, {"member": "NiAl(100)", "rev-vdW-DF2": 0.01, "r²SCAN+rVV10": 0.09, "optB88-vdW": 0.08, "RPBE": -0.29}, {"member": "NiAl(110)", "rev-vdW-DF2": 0.13, "r²SCAN+rVV10": 0.53, "optB88-vdW": 0.3, "RPBE": 0.54}, {"member": "NiSi(010)", "rev-vdW-DF2": -0.47, "r²SCAN+rVV10": -0.65, "optB88-vdW": -0.29, "RPBE": 0.55}, {"member": "NiSi(111)", "note": "Ni(acac)2* is taken as it lands from the gas, with no full bond from its Ni to the slab. A form with one may be much lower, and may be the one in which it lands on another face. ", "rev-vdW-DF2": -1.57, "r²SCAN+rVV10": -1.61, "optB88-vdW": -1.23, "RPBE": -1.19}, {"member": "NiSi₂(111)", "rev-vdW-DF2": -1.5, "r²SCAN+rVV10": -0.99, "optB88-vdW": -1.36, "RPBE": -1.17}, {"member": "Ni₂Al₃(10-11)", "rev-vdW-DF2": -0.67, "r²SCAN+rVV10": -0.59, "optB88-vdW": -0.54, "RPBE": -0.74}]}, {"quantity": "the barrier, as the rise from the reactants to the highest of them, the top and the products, in eV"}]}